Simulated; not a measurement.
{"formula": "La2CuIrO6", "space_group": "P2_1/c", "property": "magnetic ground state among collinear orders", "method": {"name": "r²SCAN", "program": "The DFT code, and the DFT code for spin–orbit coupling, in r²SCAN's locally collinear form", "known_error": "On oxides and halides that come out as metals without a U in our tests, it told rightly whether a magnet has a net moment or is an antiferromagnet in 25 of 44, and gave moments to 32 of 38 that have no magnetic order. Its competing phases and elements may have used any of our builds. Put on one zero, their energies agreed within 0.13 meV per atom in nine of ten, but about one magnetic run in fifty ended in another state."}, "notes": ["The moments are spins alone, and a site's is that within a sphere whose radius is about 0.4 of its atom's shortest bond. That holds only a third to three quarters of a 4d or 5d ion's spin.", "A label such as O1 counts that element's sites, in the structure's order.", "The values with spin–orbit coupling rest on a further run, with no atom moved and the spins started along c. All the others leave it out.", "r²SCAN binds monovalent Cu in oxides too weakly against divalent Cu and the metal, by about 0.1 eV for each Cu atom in our test against measurement. So it makes Cu₂O unstable against CuO and Cu, though the real one is stable.", "The ground state's two gaps alone don't show whether spin–orbit coupling has inverted the bands.", "Without a U, r²SCAN can turn an insulating oxide or halide with moments into a metal.", "The magnetic orders were compared without spin–orbit coupling, which is strong on Ir, and can change which is lowest.", "r²SCAN can give a metal moments that are too large, or that the real one lacks, and can choose the wrong order."], "caution": "Some of these results are doubtful; see the notes after them.", "structure": {"cell": {"a": 5.583, "b": 5.837, "c": 9.518, "beta": 125.87}, "sites": [["La", "4e", 0.2357, 0.0643, 0.75], ["Cu", "2a", 0, 0, 0], ["Ir", "2d", 0.5, 0, 0.5], ["O", "4e", 0.1589, 0.1921, 0.4549], ["O", "4e", 0.2648, 0.7122, 0.451], ["O", "4e", 0.3385, 0.0204, 0.2471]], "relaxed_in": "r²SCAN", "starting_structure": "a calculated one from the Materials Project"}, "values": {"magnetic_order": "ferromagnetic", "kind_of_order_is_decided_in_this_method": true, "net_moment_μB_per_formula_unit": 2.0, "magnetisation_T": 0.19, "site_moments_μB": {"Cu": 0.58, "Ir": 0.54, "O1": 0.1, "O2": 0.11, "O3": 0.12}, "spin_polarisation_at_fermi_level_percent": -100, "whole_band_gap_of_the_insulating_spin_eV": 2.59, "with_spin_orbit": {"sizes_of_spin_moments_μB": {"Cu": 0.6, "Ir": 0.39}, "net_spin_moment_μB_per_formula_unit": 1.58}, "without_it_on_the_same_k_points": {"sizes_of_spin_moments_μB": {"Cu": 0.59, "Ir": 0.54}, "net_spin_moment_μB_per_formula_unit": 2.0}, "list_of_orders": [{"order": "parallel spins", "energy_meV_per_magnetic_atom": 0}, {"order": "spins opposed in none of the Cu–Ir pairs at 3.86 Å, 1/4 at 4.04 Å and 3/10 of the Cu–Cu pairs at 5.58 Å", "energy_meV_per_magnetic_atom": 16.5}, {"order": "spins opposed in half of the Cu–Ir pairs at 3.86 Å, none at 4.04 Å and 2/5 of the Cu–Cu pairs at 5.58 Å", "energy_meV_per_magnetic_atom": 18.2}]}, "measured": ["Measured on La2CuIrO6 (triclinic double perovskite, P-1): ordered moment 0.69 μB (for Cu, 1.6 K, neutron powder diffraction).", "Measured on La2CuIrO6 (triclinic double perovskite, P-1): ordered moment 0.45 μB (for Ir, 1.6 K, neutron powder diffraction)."], "ground_state": {"method": "r²SCAN", "program": "The DFT code, and the DFT code for spin–orbit coupling, in r²SCAN's locally collinear form", "energy_above_hull_meV_per_atom": 22}, "notes_on_the_results": {"notes": ["By their coarse meshes of k-points, the list's energies can be several meV off.", "The polarisation is averaged over about 0.1 eV, and is negative since it favours the minority spin.", "Another structure of this formula, one built by analogy with a form of La₂CuSnO₆, in space group P2_1/m, lies 6 meV per atom below the crystal.", "The pairs that O bridges at over 140° are Cu–O–Ir at 3.86 Å (150°) and 4.04 Å (149 to 150°).", "This is the lowest state found from 20 collinear starts. The list's distances and energies, per Cu or Ir atom, are from rougher runs with fewer k-points, on the structure relaxed from parallel spins. With the two compared states relaxed and with the full k-points, the best other state of short period (spins opposed in none of the Cu–Ir pairs at 3.86 Å, half at 4.04 Å and 3/5 of Cu–Cu at 5.58 Å) lies 7.2 meV per Cu or Ir atom higher. An order that turns over less often, as with two layers up and two down, or unevenly, as with one spin in four, lies closer to parallel spins, at +4.9 meV per Cu or Ir atom with the full k-points, but isn't counted as the best other state. The list leaves out further states, from +26 up.", "The best other state, which lay at +26 meV per Cu or Ir atom in the rougher runs, has relaxed into a structure that differs from the ground state's by a strain of up to 4.5% and shifts of up to 0.10 Å. A start with parallel spins that is relaxed from there reaches no clearly lower form.", "It is a half-metal, with its gap in the majority spin.", "The run with the coupling has a gap of 0.12 eV, and the ground state has none without it, where one under 0.05 eV counts as none. With the coupling, single spins ended up to 31° from their starting order and axis, so its changes include that.", "With spin–orbit coupling, Ir's spin density can point many ways within each atom, and r²SCAN has no unique form for that. The run with it takes the locally collinear form, which follows the spin's direction at each point. The gap and Ir's spin can depend strongly on that choice, and on the code. The projected form, which is the DFT code's default and takes only the spin along one axis, tends to give narrower gaps, and the multicollinear form wider ones. None is known to be the most accurate.", "The integral of the spin density's size, whatever its direction, is 1.93 μB per formula unit with the coupling and 2.10 without it."]}}